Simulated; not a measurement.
{"formula": "Zr6CuAg", "space_group": "I4/mmm", "property": "relaxed structure and formation energy", "method": {"name": "r²SCAN", "program": "dft", "known_error": "On alloys and other crystals with few anions or none in our tests, it missed measured formation enthalpies by 0.05 eV per atom and volumes by 1.5% on average. Its competing phases and elements may have used any of our builds. Put on one zero, their energies agreed within 0.13 meV per atom in nine of ten, but about one magnetic run in fifty ended in another state."}, "notes": ["A learned potential took the relaxation's first steps, and DFT finished it. No distortion of lower symmetry was looked for, except any that an order of spins or orbitals brings, so the crystal may be unstable against one.", "The hull is built from a list of measured and predicted phases of these elements, in the same method. Most of those were relaxed by a learned potential and then loosely by DFT, which in a few left the potential's cell as it was.", "In our tests the cohesive energies of 22 transition metals missed by 0.4 eV per atom on average, and a compound carries its elements' errors in proportion.", "The states at the Fermi level are averaged over about 0.1 eV.", "A label such as Zr1 counts that element's sites, in the structure's order.", "The formation energy is relative to ω-Zr (lower in r²SCAN than its usual form), fcc Cu and fcc Ag.", "Our list of phases has no other structure of this formula, so none was compared."], "values": {"formation_energy_eV_per_atom": -0.045, "energy_above_hull_meV_per_atom": 40, "cohesive_energy_eV_per_atom": 5.16, "band_gap_eV": 0.0, "states_at_fermi_level_per_eV_per_atom": 0.61, "unenhanced_sommerfeld_coefficient_mJ_per_K2_per_mol_of_atoms": 1.45, "density_g_per_cm3": 7.11, "volume_Å3_per_atom": 20.99, "magnetic_order": "none", "dimensions_of_bonding": 3, "is_polar": false, "nearest_neighbours_Å": {"Zr–Ag": 2.94, "Zr–Cu": 2.94, "Zr–Zr": 3.17}, "neighbours": {"Zr1": "12 Zr (8 at 3.17 and 4 at 3.20 Å) [cuboctahedron]", "Zr2": "2 Cu at 2.94 Å, 2 Ag at 2.94 Å and 9 Zr (4 at 3.17, 4 at 3.20 and 1 at 3.77 Å)", "Cu": "8 Zr at 2.94 Å and 4 Ag at 3.20 Å [cuboctahedron]", "Ag": "8 Zr at 2.94 Å and 4 Cu at 3.20 Å [cuboctahedron]"}, "lowest_mixture_of_other_formulas": [{"formula": "Zr8CuAg3", "space_group": "P4/mmm", "share_of_atoms": 0.5, "formation_energy_eV_per_atom": -0.106, "structure_is_by_analogy": true}, {"formula": "Zr2Cu", "space_group": "I4/mmm", "share_of_atoms": 0.25, "formation_energy_eV_per_atom": -0.128, "structure_is_from": "the Materials Project"}, {"formula": "Zr", "share_of_atoms": 0.25}], "energy_above_that_mixture_meV_per_atom": 40}, "structure": {"cell": {"a": 4.524, "c": 16.411}, "sites": [["Zr", "4e", 0, 0, 0.2502], ["Zr", "8g", 0, 0.5, 0.1148], ["Cu", "2a", 0, 0, 0], ["Ag", "2b", 0, 0, 0.5]], "relaxed_in": "r²SCAN", "before_relaxation": {"source": "a calculated one from the Alexandria database", "space_group": "I4/mmm", "cell": {"a": 4.536, "c": 16.516}, "sites": [["Zr", "4e", 0, 0, 0.2502], ["Zr", "8g", 0, 0.5, 0.1162], ["Cu", "2a", 0, 0, 0], ["Ag", "2b", 0, 0, 0.5]]}}, "notes_on_the_results": {"notes": ["No lower state came from starting with parallel or opposed spins."]}, "run_times": {"relaxation_and_ground_state": ["The learned potential PET-MAD, first guess at the structure, which DFT may not use (8 atoms): 14 s on 4 vCPUs (AMD EPYC).", "r²SCAN single point, 12 runs: from 8 s (8 atoms, 75 k-points, spin-polarised) to 33 s (16 atoms, 128 k-points, spin-polarised, light settings) on 4 vCPUs (AMD EPYC), summing to 2.9 min.", "r²SCAN relaxation (8 atoms, 243 k-points, 5 steps): 13 s on 4 vCPUs (AMD EPYC).", "r²SCAN single point with band energies (8 atoms, 288 k-points, bands at 157 k-points): 8 s on 16 vCPUs (AMD EPYC).", "Together these used 16 vCPU-minutes."]}}